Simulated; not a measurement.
{"material": "amorphous C₉₄H₆ at 3.468 g/cm³", "nominal_atomic_percent": {"C": 94.0, "H": 6.0}, "how_its_cells_were_made": "Learned potentials (NEPs) cooled 6 melts of about 102 atoms (starting temperature 4000 K) at 35 to 140 K/ps, at the stated density. Of several coolings of each, the amorphous one of lowest energy was annealed by the learned potential PET-MAD. The amorphous ones were 6 from NEP89. VASP, in r²SCAN+rVV10 without spin, then relaxed each glass's atoms at 0 K. Springs hindered gas molecules from forming while it was hot. The density is an input. So fast a quench leaves far more dangling bonds than a real film has, and the composition may really crystallise or unmix.", "cell": "Number 2 of 6. One cell's values scatter about the glass's.", "atoms_in_the_cell": {"C": 97, "H": 6}, "structure": {"method": "A learned potential's quench, last relaxed in r²SCAN+rVV10 by our DFT code.", "cubic_cell_side_angstrom": 8.246, "positions_angstrom": {"C": [[6.78, 1.32, 6.47], [2.87, 1.44, 2.75], [4.03, 3.36, 1.98], [6.28, 7.55, 1.27], [0.63, 1.37, 1.63], [7.37, 2.59, 2.79], [5.35, 1.57, 4.54], [7.31, 7.2, 2.31], [2.56, 5.46, 1.17], [6.81, 6.32, 4.98], [7.81, 2.64, 4.24], [2.35, 6.47, 5.71], [3.71, 7.41, 8.04], [5.88, 4.47, 3.74], [0.92, 1.78, 4.1], [7.17, 5.25, 3.98], [4.92, 5.86, 1.91], [2.14, 2.5, 3.51], [4.45, 7.64, 3.46], [2.82, 8.21, 7.15], [6.57, 0.74, 1.14], [1.31, 0.23, 7.09], [4.32, 6.26, 4.07], [4.33, 1.79, 6.63], [4.15, 1.9, 2.27], [4.75, 7.38, 5.86], [3.74, 7.94, 1.14], [5.1, 7.64, 7.29], [3.04, 0.16, 3.53], [5.73, 2.81, 0.23], [2.66, 3.26, 0.27], [4.17, 1.18, 1.0], [7.91, 6.07, 2.93], [3.24, 7.71, 5.84], [3.03, 5.67, 4.63], [7.92, 6.28, 6.06], [2.84, 4.22, 6.46], [3.92, 3.96, 3.2], [2.13, 7.9, 1.55], [0.08, 3.51, 0.67], [0.58, 0.66, 3.06], [5.37, 3.66, 1.39], [6.08, 3.31, 2.77], [5.42, 1.91, 3.09], [5.16, 4.56, 5.25], [1.17, 4.36, 3.52], [0.01, 4.09, 4.39], [6.92, 4.37, 7.2], [7.92, 0.93, 0.47], [2.35, 5.57, 6.94], [2.04, 1.13, 1.42], [1.7, 7.81, 3.03], [7.15, 3.16, 8.08], [0.53, 4.05, 5.75], [1.58, 3.43, 2.52], [6.51, 2.34, 5.35], [5.4, 0.02, 4.62], [1.22, 5.87, 0.69], [1.94, 5.48, 3.7], [7.63, 1.9, 7.53], [1.1, 5.15, 7.67], [5.43, 0.88, 7.19], [1.53, 3.28, 6.51], [7.41, 0.1, 3.24], [7.46, 0.15, 5.93], [0.35, 2.78, 1.9], [2.91, 1.78, 0.37], [0.31, 7.98, 8.05], [1.01, 6.61, 3.71], [6.3, 6.97, 7.97], [6.51, 5.48, 0.0], [2.68, 3.96, 1.53], [4.86, 7.31, 1.95], [8.21, 4.99, 6.67], [3.26, 5.97, 8.11], [1.81, 1.81, 6.49], [3.72, 3.83, 7.57], [5.9, 3.68, 6.18], [4.35, 5.09, 7.94], [2.98, 0.62, 4.9], [6.83, 7.85, 4.62], [1.3, 3.67, 7.96], [6.67, 1.25, 2.55], [0.74, 0.03, 5.74], [7.52, 7.35, 7.09], [5.5, 1.37, 0.36], [5.35, 5.04, 0.83], [3.37, 3.17, 4.34], [4.89, 3.05, 7.19], [3.04, 1.4, 7.22], [4.68, 5.23, 3.13], [0.92, 6.88, 5.27], [4.01, 1.84, 5.11], [3.54, 4.36, 5.22], [5.29, 6.09, 5.25], [1.58, 1.11, 5.21], [1.04, 7.19, 0.79]], "H": [[0.08, 5.39, 2.2], [8.21, 4.5, 1.06], [0.28, 2.07, 7.04], [4.87, 5.4, 7.06], [7.39, 5.58, 0.61], [2.78, 6.0, 2.1]]}}, "density": {"method": "It's an input.", "g_per_cm3": 3.47}, "pressure": {"method": "The static pressure at that density, in r²SCAN+rVV10 by our DFT code.", "known_error": "It was within 1.5 GPa of VASP's in 19 films. It depends on the quench, and isn't a prediction of a deposited film's stress.", "caution": "Some of these results are doubtful; see the notes after them.", "gpa": 31.5, "notes_on_the_results": {"caution": ["At this density the quenched network is strongly compressed, so the values below aren't those of a film that is free of stress."]}}, "thermal_conductivity": {"method": "Calculated by the harmonic theory of Allen and Feldman, in r²SCAN+rVV10 without spin, by our plane-wave PAW DFT code. That relaxed the cell's atoms again at its volume, to 0.003 eV/Å, and found its force constants by perturbation theory, at 500 eV and the k-point (¼, ¼, ¼). They were interpolated to 4×4×4 wavevectors. The long-ranged forces of the Born charges are left out in this cell, where the filled and empty levels at that k-point, which may be a defect's, lie within 0.5 eV, and the levels there are smeared by 0.05 eV. A mode's diffusivity sums its couplings to the others by the heat flux, and we gave that sum's delta function a Gaussian's standard deviation of 3.3 meV, which is four spacings of the lower half of the modes. The modes have Bose–Einstein statistics, and the structure is frozen at every temperature. Anharmonicity, the long free paths of sound waves, any electrons' heat and a film's interfaces are left out.", "known_error": "It failed its check, and can read far too low. For 17 films of silicon nitride, silicon and carbon at room temperature, it gave a median 0.7 of the measured value, and 0.4 to 1.0 for eight in ten. It told them apart no better than one constant does. Hydrogenated silicon came out at a third of the measured value, and a bulk diamond-like carbon at under a tenth. Three carbon films read 0.8 to 1.5 at room temperature, and 0.4 to 0.9 at 100 K.", "cautions": ["Some of these results are doubtful; see the notes after them."], "at_300_k_w_per_m_k": 2.61, "along_x_y_and_z_at_300_k_w_per_m_k": [2.6, 2.72, 2.49], "by_temperature_w_per_m_k": {"100 K": 0.455, "150 K": 0.973, "200 K": 1.55, "250 K": 2.11, "300 K": 2.61, "400 K": 3.39, "500 K": 3.94, "600 K": 4.31}, "notes_on_the_results": {"cautions": ["In this cell, halving or doubling the Gaussian changes the value at 300 K by 20%.", "In this cell, halving or doubling the Gaussian changes the value at 100 K by 57%."]}}, "run_times": ["r²SCAN+rVV10 relaxation, perturbation theory and Allen–Feldman sums in our DFT code (103 atoms): 266 s on 16 vCPUs (AMD EPYC)."]}